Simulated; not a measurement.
{"material": "amorphous Y₉₄Si₆ oxide", "family": "amorphous high-κ oxides", "design": {"base": "Y", "second": "Si", "second_percent": 6, "third": null, "third_percent": 0, "fourth": null, "fourth_percent": 0, "nitrogen": 0}, "nominal_atomic_percent": {"O": 60.47, "Si": 2.37, "Y": 37.15}, "method": "One cell of this glass, which learned potentials quenched from the melt and DFT then relaxed. One cell's values scatter about the glass's. Springs kept the hot anions from pairing. So fast a quench leaves more disorder than a real glass has, and the composition may really crystallise or unmix. VASP then calculated the cells in r²SCAN+rVV10 at one k-point, without spin. A cell counts as relaxed if no force is over 0.15 eV/Å. A learned potential proposes how the ions follow a strain or a field, and directions in which it slides are pinned. That can leave one cell's modulus a fifth too high. The moduli are Voigt's averages, an upper bound. Neighbours are counted within 1.32 times the cation's usual distance to its three nearest anions, and their means are over the cations. The mean bond length averages each kind of bond's median. The formation energy is from the elements' crystals and molecules, whose runs had their own cutoff and k-meshes, with no correction. The electrons' responses are plain r²SCAN's. The spectrum is of independent electrons on a finer mesh, with the empty bands raised by HSE06's shift. Tauc's line is fitted where α is 30,000 to 200,000 per cm, and no gap is given where it ends well below the cells' lowest transitions. The index is at 633 nm, from ε∞ in a finite field, with that spectrum's dispersion.", "check_against_measurements": {"summary": "Against measurements on dense films and bulk glasses of oxides and oxynitrides, this method's mean error, and its root-mean-square error in a change, were: density 1% low and 5% (45 cases); Young's modulus 18% low and 21% (29 cases); index 1% high and 3% (34 cases); dielectric constant κ 3% low and 37% (76 cases); Tauc gap 13% low and 23% (31 cases, and 1 with no value). Over amorphous materials of all sorts, they were 1% high and 2% for 50 bond lengths, and 1% high and 13% for 53 coordination numbers. No formation energy or thermal conductivity was compared.", "properties": {"density": {"bar": "met", "least_change_taken_as_resolved": "12%"}, "Young's modulus": {"bar": "missed, with an error in a change of 21% (23% among films), against a bar of 11% and 64% for predicting no change", "least_change_taken_as_resolved": "26%"}, "refractive index": {"bar": "missed, with an error in a change of 4.1% among films, against a bar of 3.5% and 19% for predicting no change", "least_change_taken_as_resolved": "7%"}, "dielectric constant κ": {"bar": "missed, with an error in a change of 37% (45% among films), against a bar of 15% and 90% for predicting no change", "least_change_taken_as_resolved": "57%"}, "Tauc gap": {"bar": "missed, with an error in a change of 23%, against a bar of 9% and 39% for predicting no change", "least_change_taken_as_resolved": "26%"}, "mean bond length": {"bar": "missed, with an error in a change of 2.7% among films, against a bar of 2% and 22% for predicting no change", "least_change_taken_as_resolved": "4%"}, "mean coordination number": {"bar": "missed, with an error in a change of 13% (15% among films), against a bar of 10% and 69% for predicting no change", "least_change_taken_as_resolved": "17%"}}}, "atoms_in_the_cell": {"O": 61, "Si": 2, "Y": 38}, "density_g_per_cm3": 5.009, "youngs_modulus_gpa": 126.628, "mean_coordination": 6.025, "mean_bond_length_angstrom": 2.262, "formation_energy_ev_per_atom": -3.807, "static_dielectric_constant": 15.92, "refractive_index": 1.962, "tauc_gap_ev": 5.248, "bulk_modulus_gpa": 115.32, "shear_modulus_gpa": 48.075, "electronic_dielectric_constant": 3.745, "hse06_gap_between_levels_at_gamma_ev": 5.034, "failures": [], "structure_from_the_learned_potential": {"cubic_cell_side_angstrom": 11.344, "positions_angstrom": {"O": [[9.354, 1.404, 4.656], [4.289, 0.767, 8.456], [10.881, 5.177, 10.202], [0.963, 1.529, 3.529], [9.45, 9.809, 6.94], [6.765, 8.895, 10.503], [1.783, 4.399, 7.005], [8.454, 3.276, 10.16], [8.069, 9.898, 2.702], [0.644, 4.269, 4.326], [1.353, 7.181, 0.593], [6.567, 1.226, 2.289], [10.585, 1.52, 9.345], [1.156, 6.922, 6.497], [2.863, 4.684, 1.194], [8.689, 7.262, 9.958], [5.942, 10.607, 5.112], [6.502, 7.484, 7.642], [2.313, 6.472, 8.747], [0.407, 3.743, 1.601], [3.804, 1.36, 2.78], [5.687, 7.602, 4.939], [3.989, 2.013, 0.2], [3.786, 6.224, 6.632], [6.451, 6.151, 10.46], [10.178, 6.388, 1.86], [11.236, 7.143, 4.18], [0.763, 1.01, 0.616], [5.034, 6.847, 2.239], [10.475, 9.561, 0.999], [3.264, 9.621, 5.726], [10.026, 3.966, 7.255], [6.567, 0.447, 10.88], [7.744, 7.469, 1.139], [4.041, 8.788, 8.525], [1.763, 10.721, 9.273], [6.398, 4.901, 4.349], [2.577, 7.071, 3.455], [1.562, 3.17, 9.993], [10.906, 9.994, 4.05], [9.195, 1.017, 0.417], [7.323, 4.702, 7.299], [6.514, 2.018, 5.007], [4.944, 9.799, 2.47], [3.808, 7.088, 10.92], [9.086, 10.405, 9.762], [6.341, 4.1, 1.659], [8.201, 7.194, 3.939], [0.128, 8.576, 9.632], [0.899, 1.415, 6.675], [9.43, 6.806, 7.109], [3.695, 9.937, 11.329], [3.58, 3.936, 4.055], [9.07, 3.465, 1.754], [3.625, 1.138, 5.754], [4.175, 4.581, 9.805], [0.798, 9.832, 6.519], [7.698, 1.563, 7.406], [2.205, 9.843, 2.938], [9.208, 4.492, 4.479], [6.397, 10.322, 7.86]], "Si": [[2.281, 5.959, 7.195], [7.342, 7.415, 10.915]], "Y": [[8.306, 10.39, 0.504], [0.508, 11.01, 2.342], [8.134, 5.313, 2.656], [2.421, 11.137, 7.257], [8.42, 1.152, 9.324], [7.554, 0.295, 3.947], [8.037, 8.975, 8.37], [10.612, 11.257, 5.824], [5.147, 10.373, 9.654], [3.392, 8.263, 1.624], [1.925, 5.309, 10.626], [7.358, 6.377, 5.873], [8.81, 5.119, 8.831], [1.473, 8.592, 4.712], [0.944, 5.773, 2.55], [5.153, 8.9, 6.547], [6.476, 8.336, 3.033], [10.798, 5.521, 5.672], [10.591, 7.265, 11.24], [4.309, 5.985, 4.31], [0.34, 2.947, 8.129], [4.794, 6.536, 8.884], [3.892, 10.939, 4.105], [5.745, 0.85, 6.73], [4.872, 5.34, 0.591], [8.141, 3.167, 6.002], [2.142, 2.711, 5.101], [11.009, 8.329, 7.555], [9.79, 8.319, 3.006], [10.505, 2.944, 3.364], [2.259, 2.519, 1.556], [2.367, 8.634, 9.941], [5.434, 2.989, 3.443], [4.847, 0.257, 1.146], [11.243, 10.977, 10.344], [10.571, 2.97, 11.282], [3.598, 2.532, 9.608], [7.458, 2.475, 0.685]]}}, "structure_relaxed_by_dft": {"cubic_cell_side_angstrom": 11.35, "positions_angstrom": {"O": [[9.364, 1.409, 4.654], [4.305, 0.771, 8.463], [10.885, 5.171, 10.196], [0.964, 1.533, 3.528], [9.463, 9.823, 6.95], [6.767, 8.892, 10.512], [1.793, 4.4, 7.025], [8.453, 3.271, 10.163], [8.072, 9.904, 2.699], [0.64, 4.272, 4.339], [1.355, 7.186, 0.592], [6.569, 1.226, 2.293], [10.591, 1.519, 9.346], [1.154, 6.923, 6.493], [2.857, 4.697, 1.202], [8.697, 7.261, 9.978], [5.94, 10.605, 5.106], [6.505, 7.486, 7.644], [2.307, 6.489, 8.754], [0.403, 3.748, 1.605], [3.793, 1.355, 2.773], [5.691, 7.6, 4.935], [4.029, 2.051, 0.198], [3.793, 6.228, 6.636], [6.449, 6.144, 10.453], [10.182, 6.388, 1.858], [11.24, 7.142, 4.18], [0.766, 1.006, 0.619], [5.03, 6.84, 2.242], [10.473, 9.554, 0.998], [3.261, 9.622, 5.723], [10.033, 3.968, 7.254], [6.58, 0.443, 10.883], [7.717, 7.435, 1.153], [4.047, 8.798, 8.526], [1.769, 10.736, 9.275], [6.4, 4.896, 4.348], [2.577, 7.082, 3.457], [1.567, 3.162, 10.022], [10.911, 9.999, 4.058], [9.214, 1.018, 0.428], [7.33, 4.699, 7.301], [6.524, 2.014, 5.005], [4.94, 9.803, 2.465], [3.811, 7.095, 10.927], [9.092, 10.408, 9.773], [6.346, 4.103, 1.662], [8.201, 7.2, 3.945], [0.133, 8.595, 9.638], [0.902, 1.424, 6.685], [9.431, 6.818, 7.13], [3.704, 9.947, 11.323], [3.583, 3.935, 4.061], [9.071, 3.465, 1.761], [3.626, 1.133, 5.757], [4.157, 4.591, 9.811], [0.799, 9.844, 6.526], [7.706, 1.559, 7.407], [2.195, 9.851, 2.933], [9.208, 4.502, 4.486], [6.41, 10.322, 7.854]], "Si": [[2.283, 5.966, 7.201], [7.341, 7.408, 10.924]], "Y": [[8.314, 10.404, 0.51], [0.492, 11.02, 2.35], [8.129, 5.319, 2.65], [2.426, 11.145, 7.262], [8.424, 1.146, 9.328], [7.559, 0.293, 3.951], [8.051, 8.969, 8.375], [10.623, 11.275, 5.835], [5.167, 10.381, 9.655], [3.392, 8.261, 1.624], [1.924, 5.312, 10.627], [7.362, 6.371, 5.872], [8.815, 5.124, 8.841], [1.466, 8.6, 4.71], [0.946, 5.774, 2.553], [5.154, 8.9, 6.539], [6.473, 8.34, 3.031], [10.797, 5.527, 5.678], [10.609, 7.281, 11.246], [4.306, 5.99, 4.308], [0.342, 2.957, 8.144], [4.797, 6.549, 8.89], [3.884, 10.941, 4.101], [5.755, 0.845, 6.728], [4.872, 5.334, 0.587], [8.151, 3.164, 6.004], [2.136, 2.711, 5.102], [11.026, 8.339, 7.563], [9.794, 8.32, 3.011], [10.507, 2.953, 3.368], [2.262, 2.522, 1.542], [2.378, 8.645, 9.947], [5.441, 2.995, 3.444], [4.845, 0.264, 1.143], [11.253, 10.985, 10.348], [10.575, 2.965, 11.294], [3.605, 2.54, 9.604], [7.46, 2.478, 0.687]]}}, "run_times": ["melt and quench on the learned potential PET-MAD-S 1.6 (with VASP's single points, to correct its pressure), 6 runs (99 to 101 atoms): 7,569 to 15,747 s each on 4 vCPUs (AMD EPYC).", "r²SCAN+rVV10 relaxation in VASP, 6 runs (99 to 101 atoms): 358 to 2,128 s each on 16 vCPUs (AMD EPYC, Intel Xeon).", "r²SCAN response to a field in VASP, 4 runs (99 to 101 atoms): 1,341 to 5,325 s each on 16 vCPUs (AMD EPYC, Intel Xeon).", "r²SCAN+rVV10 force constants in VASP, 4 runs (99 to 101 atoms): 892 to 1,316 s each on 16 vCPUs (AMD EPYC).", "r²SCAN+rVV10 elastic constants in VASP, 6 runs (99 to 101 atoms): 1,016 to 1,541 s each on 16 vCPUs (AMD EPYC, Intel Xeon).", "HSE06 levels in VASP, 4 runs (99 to 101 atoms): 350 to 491 s each on 16 vCPUs (AMD EPYC, Intel Xeon).", "r²SCAN optical spectrum in VASP, 4 runs (99 to 101 atoms): 808 to 1,700 s each on 16 vCPUs (AMD EPYC)."]}